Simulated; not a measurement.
{"subject": "Diffusion of one W adatom on Ta(110) with Mg in a quarter of its top layer", "series": ["Adatoms on Ta(110) with Mg in a quarter of its top layer, in which the adatom changes", "W adatoms on Ta(110), with a solute in a quarter of its top layer, in which the solute changes"], "substrate": "The cell has Mg₄Ta₆₀ and one adatom, in 11.41 × 11.41 Å at 109°, and is 22.5 Å high. It was cut from the bcc crystal (a = 3.294 Å in r²SCAN+rVV10), with close-packed rows along x, and its lowest 32 atoms are held. The added element's arrangement is a chosen model, p(2×2), and wasn't compared with others, such as mixed, clustered or misfitted ones. The clean slab was relaxed in each semilocal method, also from one random shake, which found nothing lower by over 0.02 eV. No other reconstruction was tried, whatever the real face does.", "method": {"r²SCAN+rVV10": "Plane-wave PAW in the DFT code, with a cutoff of 450 eV (the middle of a smooth one), 3 × 3 k-points centred on Γ, Gaussian smearing of 0.15 eV extrapolated to zero, and a dipole correction. Spin is collinear, with a free moment. Each site and saddle is converged to 0.03 eV/Å on DFT's own forces, and each saddle's DFT curvature along its path is negative or nearly zero, unless a doubt says otherwise. Forces had an SCF tolerance of 1e-6 eV an atom, which is looser than the default. Each energy had the default, and the program's search for lower electronic states.", "PBEsol": "Converged in the same way at its own lattice constant (-0.4%), with a cutoff of 420 eV. r²SCAN+rVV10's points didn't give its barriers, so it had a search of its own, from those paths.", "RPBE": "Converged in the same way at its own lattice constant (+1.4%), with a cutoff of 420 eV. r²SCAN+rVV10's points didn't give its barriers, so it had a search of its own, from those paths.", "search": "The learned potential PET-MAD-S v1.6.0 and then PET-OMAD-S v1.0.0, corrected to this case's 70 r²SCAN+rVV10 points, proposed the structures. From 13 unlike places it found 3 sites and traced 11 paths between sites, and 2 exchanges with one surface atom, of which DFT followed the lowest if it came within about 0.6 eV of the hops. Every energy here is DFT's, but which sites a saddle joins, and the stability of each point in other directions, rest on that corrected potential.", "left_out": "The energies have no zero-point or thermal part, and no spin–orbit coupling. The cell is neutral, and the surface has no defects but those named."}, "known_errors": ["No measurement on a strained, capped, alloyed or partly covered metal was compared. Against 87 measured barriers on flat faces, mostly of metals, r²SCAN+rVV10's median error is 26% (0.08 eV), more often too high than too low, which misses our mark of 20%. Between cases that share an adatom or a substrate and differ by over 0.1 eV, it has the right order in 169 of 186 pairs, with a mean error of 47% of the mean difference. The measurements have errors too, and those of different laboratories sometimes differ severalfold. On the 67 that all three have, the median errors are 25% in r²SCAN+rVV10, 26% in PBEsol and 19% in RPBE.", "Against 26 measured adsorption energies of metal atoms, nearly all on metals, r²SCAN+rVV10's median error is 26% (0.53 eV; always guessing the measured median gives 15%), and it binds too strongly in 21. That misses our mark of 10%.", "A harder search from other starts, begun on another potential, was made for 24 random cases of this sort. It changed none of 31 barriers by over 0.03 eV, and 2 more had a value in only one of the searches. Rearranged structures are only met by chance, and it met one over 0.1 eV below the usual search's lowest in 1 of those cases. In one its lowest site was 1.6 eV (20%) higher.", "In 15 random cases on flat metals, two more layers with a finer k-mesh and more vacuum changed barriers by a mean of 0.01 eV (2% of their mean size) and at most 0.03 eV, and adsorption energies by a mean of 0.04 eV (1% or less of their mean size) and at most 0.14 eV. In 1 case the larger cell gave no barrier. In one more the two cells' lowest sites were unlike structures, 2.8 eV apart.", "In 11 random cases on flat metals, a wider cell changed barriers by a mean of 0.01 eV (3% of their mean size) and at most 0.07 eV, and adsorption energies by a mean of 0.04 eV (1% of their mean size) and at most 0.11 eV. In one more the two cells' lowest sites were unlike structures, 1.1 eV apart."], "meanings": "An adsorption energy is from the clean slab and the free atom, and is negative where the atom binds. A barrier for hopping is the highest saddle on the lowest route that was found from the adatom's lowest site to a copy of it, less that site's energy. A structure counts as rearranged, and not as a site, if an atom of the slab has left its place, or if the adatom lies over 2 Å below where it would touch the slab from above (by covalent radii). In an exchange the adatom takes a surface atom's place, and that atom becomes the adatom. Its barrier also counts from the lowest site.", "doubts": ["Some of these results are doubtful; see the notes after them."], "energies_eV": {"barrier for hopping, in the easiest direction": {"r²SCAN+rVV10": 1.952, "PBEsol": 1.841}, "barrier for exchange with a surface atom": {"PBEsol": 0.894, "RPBE": 0.844}, "adsorption energy": {"r²SCAN+rVV10": -6.255, "PBEsol": -7.121, "RPBE": -5.916}, "energy after an exchange, from the adatom's lowest site": {"r²SCAN+rVV10": -2.584}, "adsorption energy in the rearranged structure": {"r²SCAN+rVV10": -8.675}}, "not_found": ["RPBE has no barrier for hopping in the easiest direction, as it didn't converge on a saddle at the top of the path.", "r²SCAN+rVV10 has no barrier for exchange with a surface atom, as it didn't converge on a saddle at the top of the path."], "agreement_between_methods": ["The barrier for hopping spans 0.111 eV among these 2 methods, or 6% of their mean size.", "The adsorption energy spans 1.205 eV among these 3 methods, or 19% of their mean size.", "They agree on the sign of each energy that more than one of them gives."], "rates_per_second": {"about": "At 25, 100, 250 and 400 °C, for crossing one copy of that saddle from the site that its barrier counts from, by transition-state theory with no tunnelling or recrossing. Every method takes r²SCAN+rVV10's prefactors, which treat the adatom alone, on a held slab, as a quantum harmonic oscillator. The prefactors haven't been checked against measurements, and an error of 0.1 eV in a barrier changes a rate 49-fold at 25 °C and 5.6-fold at 400 °C.", "hopping, in the easiest direction": {"prefactor": "3.7e12, 3.7e12, 3.7e12, 3.7e12 (from vibrations of 2.8, 2.8 and 5.0 THz at the site, and 2.4 and 4.4 THz across the saddle)", "r²SCAN+rVV10": "3.7e-21, 1.6e-14, 5.8e-7, 8.9e-3", "PBEsol": "2.8e-19, 5.0e-13, 6.8e-6, 6.0e-2", "fastest_over_slowest": "75, 32, 12, 6.8"}, "exchange with a surface atom": {"prefactor": "3.7e12, 3.7e12, 3.7e12, 3.7e12 (assumed to be that for hopping in the easiest direction, so these rates may be tenfold off or more)", "PBEsol": "2.9e-3, 3.1e0, 9.0e3, 7.4e5", "RPBE": "2.0e-2, 1.5e1, 2.7e4, 1.8e6", "fastest_over_slowest": "7, 4.7, 3, 2.4"}}, "routes_in_r²SCAN+rVV10": {"barrier for hopping, in the easiest direction": "Routes of this height span the whole plane. On the corrected potential one of them has 5 moves, of 2.3, 0.3, 3.9, 0.3 and 2.3 Å, and advances by (-3.8, -5.4) Å."}, "sites_and_saddles_in_r²SCAN+rVV10": {"lowest site": {"place": "0.3 Å from a threefold site", "nearest_neighbours_A": "2 Ta at 2.51, 1 Ta at 2.55", "height_over_the_clean_slab's_outermost_atom_A": 1.14, "most_displaced_atom_of_the_slab": "Mg, by 0.15 Å", "adatom's_Bader_charge_e": -0.92, "adatom's_Hirshfeld_moment_muB": 0.0, "change_in_the_work_function_eV": -0.18, "atoms_around_the_adatom_A": "W 0.00 0.00 0.00; Ta -1.33 -1.10 -1.82; Ta 0.59 1.62 -1.82; Ta 1.63 -1.15 -1.58; Mg -2.25 1.59 -1.09; Mg -0.36 -3.71 -1.00; Mg 3.38 1.58 -1.01; Ta -0.35 0.25 -4.03"}, "saddle of the hop": {"energy_over_the_lowest_site_eV": 1.952, "place": "0.6 Å from a short bridge", "nearest_neighbours_A": "1 Ta at 2.35", "height_over_the_clean_slab's_outermost_atom_A": 1.27, "most_displaced_atom_of_the_slab": "Ta, by 0.48 Å", "adatom's_Bader_charge_e": -0.85, "adatom's_Hirshfeld_moment_muB": 1.43, "cell's_moment_muB": 1.53, "change_in_the_work_function_eV": -0.23, "adatom's_rough_share_of_the_motion_along_the_path": 0.8, "atoms_around_the_adatom_A": "W 0.00 0.00 0.00; Ta 1.09 -0.35 -2.05; Mg -2.16 -0.06 -1.58; Ta -0.12 2.26 -1.69; Ta -0.88 -2.55 -1.77; Mg 3.76 -0.25 -0.93; Ta 1.95 -3.04 -1.74; Ta 2.78 2.43 -1.93"}, "end of the exchange": {"energy_over_the_lowest_site_eV": -2.584, "nearest_neighbours_A": "2 Ta at 2.70, 2 Ta at 2.72, 2 Ta at 2.73, 1 Mg at 2.90, 1 Ta at 3.21, 1 Ta at 3.22", "height_over_the_clean_slab's_outermost_atom_A": -0.61, "most_displaced_atom_of_the_slab": "Mg, by 2.42 Å, with its neighbours 1 W at 2.90, 2 Ta at 2.91 Å", "place": "in the place of the atom that it pushed out", "adatom's_Bader_charge_e": -1.23, "adatom's_Hirshfeld_moment_muB": 0.0, "change_in_the_work_function_eV": -0.45, "atoms_around_the_adatom_A": "W 0.00 0.00 0.00; Ta -2.70 0.00 0.04; Ta -0.90 2.55 0.04; Ta 2.72 0.02 0.01; Ta 0.88 -2.57 0.01; Ta 0.95 1.35 -2.18; Ta -0.95 -1.34 -2.18; Mg 1.35 -0.95 2.39; Ta -1.91 1.35 -2.21; Ta 1.91 -1.35 -2.21; Ta 1.91 2.69 0.11; Ta -1.90 -2.70 0.11"}, "rearranged structure": {"energy_over_the_lowest_site_eV": -2.42, "place": "beneath the surface", "nearest_neighbours_A": "1 Ta at 2.63, 1 Ta at 2.68, 1 Ta at 2.73, 1 Ta at 2.75, 1 Ta at 2.82, 1 Mg at 2.95, 1 Ta at 3.09", "height_over_the_clean_slab's_outermost_atom_A": -0.7, "most_displaced_atom_of_the_slab": "Mg, by 2.85 Å, with its neighbours 1 Ta at 2.88, 1 Ta at 2.89, 1 Ta at 3.22, 1 Ta at 3.26 Å", "adatom's_Bader_charge_e": -1.06, "adatom's_Hirshfeld_moment_muB": 0.0, "change_in_the_work_function_eV": -0.43, "atoms_around_the_adatom_A": "W 0.00 0.00 0.00; Ta -0.86 -1.33 -2.11; Ta 1.02 1.34 -2.08; Ta -2.73 0.00 0.18; Ta -0.85 2.61 0.19; Ta 1.04 -2.61 0.21; Mg 2.88 0.00 0.63; Ta -1.81 1.37 -2.11; Ta 2.01 -1.36 -2.05; Ta -1.82 -2.64 0.09; Ta 2.04 2.73 0.00"}}, "in_the_other_searches": {"PBEsol": {"lowest site": {"place": "0.3 Å from a threefold site", "nearest_neighbours_A": "2 Ta at 2.50, 1 Ta at 2.54", "size_of_the_adatom's_moment_muB": 0.0}, "saddle of the easiest hop": {"nearest_neighbours_A": "1 Ta at 2.34, 1 Ta at 2.68", "size_of_the_adatom's_moment_muB": 0.0}}, "RPBE": {"lowest site": {"place": "0.3 Å from a threefold site", "nearest_neighbours_A": "2 Ta at 2.54, 1 Ta at 2.59", "size_of_the_adatom's_moment_muB": 0.0}}}, "clean_surface": {"work_function_eV": {"r²SCAN+rVV10": 4.43, "PBEsol": 4.35, "RPBE": 4.15}, "top_layer's_d_band_centre_from_the_Fermi_level_eV": {"r²SCAN+rVV10": {"Ta": 1.16}}}, "free_atom": {"moment_muB": {"r²SCAN+rVV10": 6.0, "PBEsol": 6.0, "RPBE": 6.0}, "note": "Each is that method's lowest state, while the real atom has 4 unpaired electrons (by ASE's table)."}, "notes_on_the_results": {"doubts": ["The search in r²SCAN+rVV10 ended with a site or path that DFT hadn't converged and that might change a barrier.", "The search met a structure in which the atom has gone beneath the surface, or displaced or reacted with its atoms, and which is 2.42 eV lower in r²SCAN+rVV10, 2.34 eV lower in PBEsol and 2.03 eV lower in RPBE. So any barriers are those of a metastable adatom, and the barrier to that structure, which wasn't calculated, may be lower."]}, "run_times": ["r²SCAN+rVV10 relaxation of a bulk metal in the DFT code (1 atoms): 12 s on 8 vCPUs (AMD EPYC).", "r²SCAN+rVV10 relaxation of a clean slab (64 atoms): 834 s on 16 vCPUs (AMD EPYC).", "search for sites and paths on the learned potential PET-MAD-S v1.6.0 (65 atoms): 851 s on 8 vCPUs (AMD EPYC).", "r²SCAN+rVV10 single points that steer the search in the DFT code, 13 runs (65 atoms): 17 to 56 s each on one H100.", "search for sites and paths on the learned potential PET-OMAD-S v1.0.0, corrected to the DFT points so far, 14 runs (65 atoms): 349 to 821 s each on 8 vCPUs (AMD EPYC, Intel Xeon).", "r²SCAN+rVV10 points that settle a minimum, and its search for lower states, in the DFT code, 3 runs (65 atoms): 63 to 87 s each on one H100.", "r²SCAN+rVV10 points that settle a saddle, and its search for lower states, in the DFT code, 7 runs (65 atoms): 60 to 198 s each on one H100.", "r²SCAN+rVV10 single point of a clean slab, with the search for lower states, in the DFT code (64 atoms): 2,179 s on 16 vCPUs (Intel Xeon).", "r²SCAN+rVV10 states of a free atom in the DFT code (1 atoms): 31 s on 8 vCPUs (AMD EPYC).", "r²SCAN+rVV10 single points for the adatom's vibrations in the DFT code, 2 runs (65 atoms): 30 to 60 s each on one H100.", "PBEsol relaxation of a bulk metal in the DFT code (1 atoms): 8 s on 8 vCPUs (AMD EPYC).", "PBEsol relaxation of a clean slab, 2 runs (64 atoms): 61 to 2,555 s each on 16 vCPUs (Intel Xeon, Intel Xeon 6975P-C).", "PBEsol single point of a clean slab, with the search for lower states, in the DFT code (64 atoms): 708 s on 16 vCPUs (Intel Xeon 6975P-C).", "PBEsol states of a free atom in the DFT code (1 atoms): 13 s on 8 vCPUs (AMD EPYC).", "PBEsol points that settle a minimum, and its search for lower states, in the DFT code, 3 runs (65 atoms): 36 to 58 s each on one H100.", "PBEsol points that settle a saddle, and its search for lower states, in the DFT code, 3 runs (65 atoms): 41 to 45 s each on one H100.", "PBEsol single points that steer the search in the DFT code, 5 runs (65 atoms): 13 to 24 s each on one H100.", "RPBE relaxation of a bulk metal in the DFT code (1 atoms): 9 s on 8 vCPUs (AMD EPYC).", "RPBE relaxation of a clean slab, 2 runs (64 atoms): 75 to 784 s each on 16 vCPUs (AMD EPYC 9755, Intel Xeon 6975P-C).", "RPBE single point of a clean slab, with the search for lower states, in the DFT code (64 atoms): 1,099 s on 16 vCPUs (Intel Xeon).", "RPBE states of a free atom in the DFT code (1 atoms): 13 s on 8 vCPUs (AMD EPYC).", "RPBE points that settle a minimum, and its search for lower states, in the DFT code, 4 runs (65 atoms): 37 to 81 s each on one H100.", "RPBE points that settle a saddle, and its search for lower states, in the DFT code, 7 runs (65 atoms): 52 to 111 s each on one H100.", "RPBE single points that steer the search in the DFT code, 8 runs (65 atoms): 14 to 25 s each on one H100."]}